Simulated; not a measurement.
{"property": "capture of carriers at a defect's level", "host": "4H-SiC", "formula": "SiC", "space_group": "P6_3mc", "defect": "Ti on a site of Si next to an interstitial F", "symbol": "Ti_Si–F_i", "level": "(+1/0)", "lies_on": "the quasi-cubic site of Si", "series": ["Capture at the levels of Ti_Si–F_i in 4H-SiC", "Capture at the (+1/0) level of Ti_Si in 4H-SiC, alone and with a neighbouring defect", "Capture at the (+1/0) level of F_i in 4H-SiC, alone and with a neighbouring defect"], "method": "Every value is calculated by DFT, and not measured, in our plane-wave PAW DFT code. Each is under its method's name: the screened hybrid HSE06; DD-r²SCAN, which is r²SCAN with a share of 1/ε∞ = 0.151 of unscreened exact exchange; the middle-range hybrid HISS; or plain r²SCAN, whose gap is too narrow. The cell has 160 sites, on r²SCAN's lattice, with a shifted 2×2×2 k-mesh and smooth cutoffs centred on 510 eV (HSE06 and HISS) and 570 eV (DD-r²SCAN and r²SCAN). Each charge's start came from a search of many sites, shapes and spins in r²SCAN and HSE06, on an earlier build. HSE06 relaxed those starts. To find two states that a downhill path joins, one charge's structure is then given the other charge and relaxed. Each method relaxed both states at those spins, and followed each along the line through the minima, with closed shells kept unpolarised. Lower electronic states were searched for at both minima's structures, and not at the other points. The points take a looser SCF tolerance than the default, which moved a test's energy by under 0.2 meV. Where the carrier leaves its orbital on the defect, the difference of the two curves is extended as a straight line. Levels have Kumagai and Oba's correction (Phys. Rev. B 89, 195205), and count from that method's own band edges. The ions beyond the cell are added, as a second vibration that a point charge displaces, to the relaxation energies, Huang–Rhys factors, light, barriers and cross-sections. Cross-sections follow Alkauskas, Yan and Van de Walle (Phys. Rev. B 90, 075202), on each method's anharmonic curves. All take HSE06's electron–phonon coupling with the bands within 26 meV of the edge, uncorrected for the cell's charge, and a point charge's Sommerfeld factor at HSE06's harmonic mean mass. That analysis is by our own code. There is no spin–orbit coupling, dispersion term, vibrational entropy or narrowing of the gap by vibrations.", "lab_check": {"result": "This kind missed most of the marks that were set before it was compared with measurements. Only its levels passed. The figures are HSE06's, mostly for Si, Ge and GaN, and no gate oxide or silicon nitride was checked.", "levels": "Passed in HSE06 and DD-r²SCAN, and missed in the other two. 55 of 57 were found, and missed by 0.13 eV on average (10% of the gap), and by up to 0.67. DD-r²SCAN's missed by 0.13, HISS's by 0.18 and r²SCAN's by 0.28. Differences within a host missed by 0.14 eV, which is 90% of their mean size, though those over 0.2 eV had the right sign in 93% of pairs. The only three in oxides (Ga₂O₃ and ZnO) were all about 0.4 eV too shallow (34 to 71% of their depth). HSE06's gaps of GaN and AlN are 8% too narrow, and the other hybrids' 5 to 16% too wide. Oxides' gaps may be further off.", "relaxation_energies": "Missed. 20 were too large by 0.17 eV on average (53% of the measured mean), as an offset and not a factor, and the other hybrids' were larger still. In GaN about 0.07 eV of that comes from how the measured ones are defined. Changes within a host were good to 28%, and those over 0.1 eV had the right sign in 96% of pairs. Ten phonon energies were 37% too low, largely as they leave out the ions beyond the cell.", "light": "Missed. All 16 energies were too low, by 0.45 eV on average (17%; DD-r²SCAN's missed by 12% and HISS's by 11%) and by up to 1.3 in ZnO, though changes over 0.2 eV within a host all had the right sign. Ten widths in GaN were within 11% on average, but their order was unreliable.", "cross_sections": "Missed badly. 30 of 44 got a value. The 16 that release under three times their relaxation energy were off by a median factor of 10, and by up to 10⁵. The other 14 were off by a median factor of about 6,000, and by up to 10¹⁰ or more, nearly all too low, as were all 7 at attractive centres.", "barriers": "Missed. The cross-sections' own had a value for only 11, which missed by 0.02 eV on average, or as much as their size. Of the 16 classical barriers on the curves, 8 were under 0.1 eV, and the rest were 0.12 to 2.3 eV. So a high barrier or a small cross-section here doesn't show that the real capture is slow."}, "known_error": "A random sample, of 69 levels of 25 defects, was repeated in HSE06 in a cell about twice as large, at one k-point. In gaps over 2 eV the levels moved by 0.3% of the gap on average, the relaxation energies by 1.5% of their mean and the barriers by 5% of theirs. In narrower gaps those were 1.3%, 7% and 27%, the last mostly in a few cases. Cross-sections typically moved under twofold, but at worst by over 10⁵ (in Ge). By the later, fuller set of those repeats, about one in nine distances between the minima, and one in seven Huang–Rhys factors, moved by 10% or more. Searching 26 crossings in all coordinates changed their barriers by about 20% of their mean, and lowered 5 by over 0.1 eV. In a small cell, VASP's HSE06 repeated 172 sums of the two relaxation energies to 0.3% of their mean in the wider gaps, and to 0.5% in the narrower. In one more it ended in another electronic state, and was 55% higher. A barrier that rests on an extended curve is rough. Searching 61 defects again, with three times the random moves, found a lower state at 7 of their 183 stable charges (4%).", "definitions": "Q is the mass-weighted distance along the straight line from the higher charge's minimum (x = 0) to the lower's (x = 1). A charge's relaxation energy is its energy at the other's structure above its own minimum. Its phonon energy is from the cell's curvature along Q about that minimum, and its Huang–Rhys factor counts the phonons in its relaxation. A barrier on the curves is the least classical energy at which the two states meet, with the carrier at its band's edge. Tunnelling or a crossing off the line can make a real activation energy far lower, and a repulsive centre's field adds to it. Marcus's is (released − λ)²/4λ, for the mean relaxation energy λ, where the two are within twofold. A capture is inverted if it releases more than the final charge's relaxation energy. Light's energies are vertical ones, between the level and that band's edge. They're given where they lie in the gap and both charges keep the carrier on the defect, and don't show that it glows. A width is at half height, for a Gaussian. It takes one vibration along the line for all those in the cell, and so is narrower than they would give wherever soft and stiff ones both take part. A cross-section is for direct capture by many phonons alone, into one final structure, and is the coefficient over √(3kT/m), with the density-of-states mass. It leaves out capture through excited or hydrogen-like states, other vibrations, Auger capture and light, so a real one can be far larger. The carrier is taken to be in its band, though many oxides trap holes by themselves. A host's atom between the sites, with an empty site beside it, has sometimes just swung aside by about 1 Å, with its bonds whole. A small v is a vacancy.", "notes_with_values_in_HSE06_unless_they_name_another_method": ["Some of these results are doubtful; see the notes after them."], "band_gap_eV": {"HSE06": 3.14, "DD-r²SCAN": 3.5, "HISS": 3.68, "r²SCAN": 2.61}, "level_above_valence_band_eV": {"HSE06": 2.42, "DD-r²SCAN": 2.55, "HISS": 2.56, "r²SCAN": 2.1}, "distance_between_the_minima_u½Å": {"HSE06": 1.5, "DD-r²SCAN": 1.47, "HISS": 1.46, "r²SCAN": 1.5}, "longest_move_of_an_atom_Å": {"HSE06": 0.29, "DD-r²SCAN": 0.28, "HISS": 0.27, "r²SCAN": 0.29}, "part_of_each_relaxation_energy_from_ions_beyond_the_cell_eV": 0.09, "states": [{"charge": 1, "net_spin_μB": 0, "structure_in_HSE06": "One F lies 0.90 Å from a 4-fold site of Si, with 1 C at 1.42 Å and 1 Ti at 1.86 Å. One Ti lies 0.96 Å from a 4-fold site of Si, with 1 F at 1.86 Å, 4 C at 1.98 to 2.11 Å and 3 Si at 2.55 Å. Those two atoms are 1.86 Å apart.", "relaxation_energy_eV": {"HSE06": 0.41, "DD-r²SCAN": 0.41, "HISS": 0.48, "r²SCAN": 0.35}, "phonon_energy_meV": {"HSE06": 35, "DD-r²SCAN": 36, "HISS": 40, "r²SCAN": 32}, "Huang_Rhys_factor": {"HSE06": 9.8, "DD-r²SCAN": 9.7, "HISS": 10.0, "r²SCAN": 9.0}}, {"charge": 0, "net_spin_μB": 1, "structure_in_HSE06": "One F lies 0.97 Å from a 4-fold site of Si, with 1 C at 1.42 Å and 1 Ti at 1.87 Å. One Ti lies 0.92 Å from a 4-fold site of Si, with 1 F at 1.87 Å, 4 C at 2.00 to 2.20 Å and 3 Si at 2.53 to 2.58 Å. Those two atoms are 1.87 Å apart.", "relaxation_energy_eV": {"HSE06": 0.41, "DD-r²SCAN": 0.42, "HISS": 0.48, "r²SCAN": 0.35}, "phonon_energy_meV": {"HSE06": 38, "DD-r²SCAN": 39, "HISS": 41, "r²SCAN": 35}, "Huang_Rhys_factor": {"HSE06": 9.3, "DD-r²SCAN": 9.3, "HISS": 10.0, "r²SCAN": 8.1}}], "electron_capture": {"reaction": "Ti_Si–F_i(+1) + e⁻ → Ti_Si–F_i(0)", "centre": "attractive", "energy_released_eV": {"HSE06": 0.72, "DD-r²SCAN": 0.95, "HISS": 1.12, "r²SCAN": 0.51}, "barrier_rests_on_an_extended_curve_in": "HSE06, DD-r²SCAN, HISS and r²SCAN", "barrier_on_the_curves_eV": {"HSE06": 0.08, "r²SCAN": 0.03}, "Marcus's_barrier_eV": {"HSE06": 0.06, "DD-r²SCAN": 0.17, "HISS": 0.21, "r²SCAN": 0.02}, "emitted_light_eV": {"HSE06": 0.31, "DD-r²SCAN": 0.54, "HISS": 0.64, "r²SCAN": 0.16}, "its_width_at_0_K_eV": {"DD-r²SCAN": 0.34, "HISS": 0.37}, "absorbed_light_that_frees_the_carrier_eV": {"HSE06": 1.13, "DD-r²SCAN": 1.37, "HISS": 1.6, "r²SCAN": 0.86}, "direct_multiphonon_cross_section_at_300_K_cm²": {"HSE06": 2.5e-14, "DD-r²SCAN": 2.6e-15, "HISS": 1.1e-15, "r²SCAN": 7.2e-14}, "its_range_among_the_hybrids_in_decades": 1.4, "in_HSE06": {"coupling_eV_per_u½Å": 0.05, "coupling_taken_at": "Ti_Si–F_i(0)", "Sommerfeld_factor_at_300_K": 9.5, "coefficient_at_300_K_cm³_per_s": 5e-07, "cross_section_cm²": {"150 K": 3.8e-14, "450 K": 2.2e-14}, "its_activation_energy_near_300_K_eV": -0.01}}, "hole_capture": {"reaction": "Ti_Si–F_i(0) + h⁺ → Ti_Si–F_i(+1)", "centre": "neutral", "energy_released_eV": {"HSE06": 2.42, "DD-r²SCAN": 2.55, "HISS": 2.56, "r²SCAN": 2.1}, "barrier_on_the_curves_eV": {"HSE06": "over 2.5", "DD-r²SCAN": "over 2.5", "HISS": "over 2.5", "r²SCAN": "over 2.5"}, "Marcus's_barrier_eV": {"HSE06": 2.47, "DD-r²SCAN": "over 2.5", "HISS": 2.26, "r²SCAN": 2.18}, "emitted_light_eV": {"HSE06": 2.01, "DD-r²SCAN": 2.14, "HISS": 2.08, "r²SCAN": 1.74}, "its_width_at_0_K_eV": {"HSE06": 0.34, "DD-r²SCAN": 0.34, "HISS": 0.37, "r²SCAN": 0.32}, "absorbed_light_that_frees_the_carrier_eV": {"HSE06": 2.83, "DD-r²SCAN": 2.97, "HISS": 3.04, "r²SCAN": 2.44}, "doubts_on_the_cross_section": "In HSE06 the capture releases over three times its relaxation energy, where one vibration gives far too little, and other routes usually take over.", "direct_multiphonon_cross_section_at_300_K_cm²": {"HSE06": "under 1e-24", "DD-r²SCAN": "under 1e-24", "HISS": "under 1e-24", "r²SCAN": "under 1e-24"}, "in_HSE06": {"coupling_eV_per_u½Å": 0.0054, "coupling_taken_at": "Ti_Si–F_i(+1)", "Sommerfeld_factor_at_300_K": 1.0}}, "agreement_between_methods": {"the_level_lies": {"in the gap's upper half": "HSE06, DD-r²SCAN, HISS and r²SCAN"}, "the_lower_barrier_on_the_curves_is": {"the electron's": "HSE06, DD-r²SCAN, HISS and r²SCAN"}, "the_electron's_capture_is": {"inverted": "HSE06, DD-r²SCAN, HISS and r²SCAN"}, "the_hole's_capture_is": {"inverted": "HSE06, DD-r²SCAN, HISS and r²SCAN"}, "range_of_λ_among_the_hybrids_as_percent_of_its_mean": 16}, "atoms_in_HSE06": {"orbital_that_takes_the_carrier": "By Löwdin's projections at x = 0.5 and one k-point, which can make like atoms differ, it has 62% on Ti1 (mostly d), 6% on C4 (mostly p) and 5% on C5 (mostly p), and 3% on the half of the atoms that is furthest from the defect.", "bonds_and_near_distances_that_change_most_Å_from_+1_to_0": ["C4–Ti1 1.986 → 2.082", "C5–Ti1 2.109 → 2.203", "Si2–C5 1.966 → 1.909", "Si1–C4 1.850 → 1.807", "Si1–C5 2.002 → 1.962", "Si1–Ti1 2.549 → 2.583"], "columns": "atom | place at x = 0, in Å from the defect's middle | move to x = 1, in Å | moments at x = 0 and 1, in μB | Bader charges likewise", "nearest_atoms": ["Ti1 | -0.01 0.00 -0.93 | -0.03 -0.02 0.05 | 0.00 0.62 | 1.86 1.70", "F1 | 0.01 0.00 0.93 | 0.25 0.15 0.03 | 0.00 0.02 | -0.74 -0.74", "C1 | -0.01 0.00 2.35 | 0.01 0.00 -0.01 | 0.00 0.01 | -1.54 -1.56", "C2 | -1.72 0.98 -0.72 | -0.03 0.02 0.01 | 0.00 0.01 | -2.59 -2.68", "C3 | -0.02 -1.97 -0.72 | 0.00 -0.04 0.01 | 0.00 0.01 | -2.58 -2.69", "C4 | 1.70 0.99 -0.72 | 0.06 0.03 -0.05 | 0.00 0.02 | -2.59 -2.71", "C5 | -0.01 0.00 -3.04 | 0.02 0.01 -0.04 | 0.00 0.05 | -2.68 -2.79", "Si1 | 1.67 0.97 -2.58 | -0.03 -0.02 0.00 | 0.00 0.04 | 2.83 2.86", "Si2 | -0.01 0.00 -5.00 | 0.00 0.00 0.01 | 0.00 0.02 | 2.84 2.85"]}, "curves_in_HSE06": {"columns": "x | Q in u½Å | the cell's energy in eV above its own minimum, of Ti_Si–F_i(+1) | of Ti_Si–F_i(0). Brackets mark a point that the curve leaves out, as one charge's electrons are changing their state there or before it, and a dash one that wasn't obtained.", "points": ["-2.44 | -3.66 | 2.620 | –", "-1.86 | -2.79 | 1.429 | –", "-1.28 | -1.92 | 0.628 | –", "-0.66 | -0.98 | 0.153 | (0.725)", "0.00 | 0.00 | 0.000 | 0.320", "0.25 | 0.38 | 0.020 | 0.187", "0.50 | 0.75 | 0.081 | 0.087", "0.75 | 1.13 | 0.180 | 0.023", "1.00 | 1.50 | 0.319 | 0.000", "1.63 | 2.44 | 0.865 | 0.168", "2.16 | 3.25 | 1.608 | 0.628", "2.69 | 4.04 | 2.649 | 1.413", "3.25 | 4.87 | 4.097 | 2.599"]}, "host_crystal": {"primitive_cell_Å": ["3.0779 0.0000 0.0000", "-1.5390 2.6655 0.0000", "0.0000 0.0000 10.0772"], "supercell_matrix": [[0, 4, 0], [2, -1, -1], [-5, -2, 0]], "nearest_image_Å": 12.3, "means_over_directions_in_r²SCAN": {"optical_permittivity": 6.64, "static_permittivity": 10.0, "mean_longitudinal_optical_phonon_meV": 121}, "masses_of_one_band_and_valley_in_HSE06": {"electron": {"density_of_states": 0.35, "harmonic_mean": 0.34}, "hole": {"density_of_states": 1.6, "harmonic_mean": 0.68}}}, "notes_on_the_results": {"notes_with_values_in_HSE06_unless_they_name_another_method": ["Ti_Si–F_i(0) is never the lowest charge (a negative U), by at least 1.16 eV: +1 and -1 are equal at 1.26 eV from the valence band's edge, though their lowest states and its own aren't all on one kind of site."]}, "run_times": ["HSE06 relaxation and search for lower electronic states in our DFT code, 3 runs (161 atoms): 33 to 39 s each on one H100.", "HSE06 in our DFT code: both charges' relaxations, the points of both curves, and the searches for lower electronic states (161 atoms): 293 s on one H100.", "HSE06 relaxation of the perfect supercell, and band edges in the primitive cell, in our DFT code (160 atoms): 17 s on one H200.", "HSE06 electron–phonon couplings with the band edges in our DFT code (161 atoms): 198 s on one H100.", "DD-r²SCAN in our DFT code: both charges' relaxations, the points of both curves, and the searches for lower electronic states (161 atoms): 367 s on one H100.", "DD-r²SCAN relaxation of the perfect supercell, and band edges in the primitive cell, in our DFT code (160 atoms): 17 s on one H200.", "HISS in our DFT code: both charges' relaxations, the points of both curves, and the searches for lower electronic states (161 atoms): 370 s on one H100.", "HISS relaxation of the perfect supercell, and band edges in the primitive cell, in our DFT code (160 atoms): 24 s on one H200.", "r²SCAN in our DFT code: both charges' relaxations, the points of both curves, and the searches for lower electronic states (161 atoms): 1,939 s on 32 vCPUs (AMD EPYC 9755).", "r²SCAN relaxation of the perfect supercell, and band edges in the primitive cell, in our DFT code (160 atoms): 28 s on 32 vCPUs (AMD EPYC)."]}